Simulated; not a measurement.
{"formula": "Mg2CoGa8", "space_group": "P4/mmm", "property": "optical response and colour of a metal", "method": {"name": "r²SCAN", "program": "dft", "known_error": "In our tests on 21 metals, its reflectance near 633 nm missed the measured one by 4 percentage points in the median, but by 19 to 28 in copper, TiN and AuAl₂, and in an earlier test by 38 in VN."}, "notes": ["The spectrum is that of independent particles, without local fields or spin–orbit coupling. The free electrons' damping isn't calculated, but taken as 0.1 eV. The transitions between bands are smeared by 0.1 eV, and their lifetimes, which would smooth peaks and dips, are left out.", "A reflectance is a flat surface's at normal incidence, and the colour is that of its mirror reflection in daylight. They and ε are means over polarisations. The film is free-standing and has that mean ε, and the sunlight is AM1.5G. The sphere is far smaller than the wavelength, and a value for a range is a mean over photon energy.", "The lowest plasmon is taken as the first energy at which ε₁ rises through zero with an ε₂ under 2, or under 5 if that zero is sharp. The strongest peak of energy loss can lie far higher. Over 8 eV ε₁ often grazes zero, so the plasmon can be many eV wide, and another zero could have counted. Its energy hasn't been tested against measurement.", "The remaining notes are on the crystal's structure and ground state.", "r²SCAN puts the magnetic metals Cr, Fe and Co too low in energy beside many of their compounds, so one that has been made can seem unstable, most of all where that element is among its competing phases."], "values": {"unscreened_plasma_energy_of_free_electrons_eV": 6.3, "least_unscreened_plasma_energy_over_polarisations_eV": 5.36, "polarisation_of_plasmon_and_onset": "across c", "lowest_plasmon_eV": 14.16, "interband_onset_eV": null, "reflectance_percent": {"450 nm": 75, "550 nm": 77, "633 nm": 77, "650 nm": 76}, "permittivity_at_633_nm": {"ε1": -25, "ε2": 43}, "interband_ε2": {"0.5 eV": 128, "0.75 eV": 108, "1 eV": 73, "1.25 eV": 56, "1.5 eV": 45, "2 eV": 40, "3 eV": 15, "5 eV": 4.1}, "plasmonic_quality_−ε1/ε2_at_633_nm": 0.58, "colour_CIELAB": {"L*": 90, "a*": 0, "b*": 1, "C*": 1}, "sunlight_absorbed_by_an_opaque_piece_percent": 23, "daylight_through_a_10_nm_film_percent": 10, "width_of_hyperbolic_range_eV": 0.0, "absorption_of_a_small_sphere_in_water_um2_per_um3": {"400 to 700 nm": 7.4, "700 to 1350 nm": 2.2}, "mean_interband_ε2_from_800_to_2500_nm": 80}, "structure": {"cell": {"a": 4.106, "c": 10.839}, "sites": [["Mg", "2g", 0, 0, 0.3058], ["Co", "1a", 0, 0, 0], ["Ga", "2e", 0, 0.5, 0.5], ["Ga", "2h", 0.5, 0.5, 0.3039], ["Ga", "4i", 0, 0.5, 0.1204]], "relaxed_in": "r²SCAN", "starting_structure": "a calculated one from the Alexandria database"}, "ground_state": {"method": "r²SCAN", "program": "dft", "energy_above_hull_meV_per_atom": 76, "magnetic_order": "none"}, "notes_on_the_results": {"notes": ["The free electrons' plasma energy is 6.30 eV (6.7 across c and 5.4 along c). The plasmon is given for light polarised across c, where the crystal conducts best. With the transitions between bands, the lowest plasmon lies at 14.16 eV, where that polarisation's ε₁ rises through zero and ε₂, with the free electrons' part, is 0.19.", "For light polarised across c, the ε₂ of the transitions between bands is already over 1 at 0.3 eV, the lowest energy that is looked at, so no onset is given. A clear window, in which it stays under 1 just above the plasmon, is looked for only where the plasmon lies under 5 eV.", "The absorption of a small sphere of it in water has no strong, clear peak between 0.5 and 5 eV, but rises to 56 μm² per μm³ by 5 eV. The sphere's plasmon needs ε₁ near −3.5 and a small ε₂."]}, "run_times": {"this_property": ["r²SCAN single point with independent-particle optics (11 atoms, 324 k-points, 162-point k-mesh for the optics, 134 bands, k·p interpolation between the k-points): 2.2 min on 4 vCPUs (AMD EPYC)."]}}